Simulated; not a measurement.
{"formula": "DyCo2B2", "space_group": "I4/mmm", "property": "phonon spectrum", "method": {"name": "harmonic phonons by finite displacements in r²SCAN", "program": "Our DFT code for the forces and phonopy 4.13 for the interpolation, with our own scripts for the force constants and sums", "known_error": "In our tests on crystals that r²SCAN makes metals without moments, the entropy at 298 K was typically 2% from the measured one and at worst 13% too low (13 crystals), the highest optical frequency at Γ, without any longitudinal shift, typically 4% and at worst 14% (14), and the zone's boundary wasn't tested."}, "notes": ["The force constants are from frozen waves at 13 distinct wavevectors, on a superlattice that is at least 14 Å across.", "The electrons are smeared by 0.15 eV, which weakens any anomaly that comes from the Fermi surface.", "The sums over the modes are given whether or not the crystal survives to each temperature, and leave out anharmonicity, thermal expansion and the electrons' part.", "The sums also lack the part of the 4f electrons that are held in the core.", "The k-points can move a metal's low modes far: in our tests a denser mesh raised one by half in one metal, and made a large imaginary one real in another.", "An instability that the Fermi surface causes between the calculated wavevectors could be missed, as could a weak one to a uniform strain.", "The Debye temperature is that of a Debye spectrum with the same mean frequency, and can lie far from the usual one, which rests on the sound waves.", "The dispersion's lines are in the reciprocal axes of the conventional cell, and run from Γ up to the wave that doubles the primitive cell. A point with * is interpolated, which is least sure for the lowest branches, and can make a real mode imaginary.", "Wavevectors q are in the reciprocal axes of the conventional cell.", "Our tests of these vibrations against measurement had no crystal with a partly filled 4f shell in the core.", "The remaining notes are on the crystal's structure and ground state.", "Dy is calculated as trivalent, with its 4f electrons held in the core, so their moment and levels are left out. Its PAW file is pslibrary's, regenerated with an added f projector that was set by agreement with VASP."], "caution": "The crystal's structure or ground state is in some doubt; see the notes after the results.", "values": {"has_imaginary_modes": false, "highest_frequency_cm-1": 639, "optical_frequencies_at_gamma_cm-1": [138, 138, 178, 247, 343, 343, 495, 532, 568, 568, 608, 608], "frequencies_at_zone_boundary_cm-1": {"q = (1/2, 0, 1/2)": [89, 115, 124, 188, 192, 251, 260, 306, 308, 436, 498, 586, 592, 607, 616], "q = (0, 0, 1)": [91, 91, 119, 119, 133, 152, 249, 339, 339, 471, 527, 588, 588, 591, 591], "q = (1/2, 1/2, 0)": [109, 130, 133, 226, 231, 248, 252, 266, 291, 467, 509, 578, 593, 636, 638]}, "dispersion_cm-1": {"(ζ, 0, 0)": {"ζ = 0": [0, 0, 0, 138, 138, 178, 247, 343, 343, 495, 532, 568, 568, 608, 608], "ζ = 1/4*": [76, 77, 108, 174, 174, 195, 246, 318, 341, 442, 521, 576, 594, 602, 612], "ζ = 1/2": [90, 116, 121, 176, 202, 254, 258, 306, 309, 442, 498, 587, 591, 607, 617], "ζ = 3/4*": [91, 94, 121, 153, 176, 209, 244, 314, 340, 460, 490, 587, 591, 599, 613], "ζ = 1": [91, 91, 119, 119, 133, 152, 249, 339, 339, 471, 527, 588, 588, 591, 591]}, "(ζ, ζ, 0)": {"ζ = 0": [0, 0, 0, 138, 138, 178, 247, 343, 343, 495, 532, 568, 568, 608, 608], "ζ = 1/8*": [55, 62, 85, 147, 174, 178, 244, 336, 339, 462, 525, 568, 589, 607, 609], "ζ = 1/4": [99, 105, 112, 174, 174, 238, 240, 315, 327, 437, 512, 569, 603, 614, 615], "ζ = 3/8*": [109, 124, 127, 206, 212, 242, 259, 278, 308, 456, 506, 574, 596, 629, 629], "ζ = 1/2": [109, 130, 133, 226, 231, 248, 252, 266, 291, 467, 509, 578, 593, 636, 638]}, "(0, 0, ζ)": {"ζ = 0": [0, 0, 0, 138, 138, 178, 247, 343, 343, 495, 532, 568, 568, 608, 608], "ζ = 1/4*": [31, 31, 43, 136, 136, 176, 248, 342, 342, 485, 534, 570, 570, 606, 606], "ζ = 1/2": [59, 59, 83, 131, 131, 170, 249, 341, 341, 471, 533, 574, 574, 603, 603], "ζ = 3/4*": [81, 81, 116, 124, 124, 161, 249, 339, 339, 468, 530, 581, 581, 597, 597], "ζ = 1": [91, 91, 119, 119, 133, 152, 249, 339, 339, 471, 527, 588, 588, 591, 591]}}, "density_of_states": {"bin_width_cm-1": 40, "percent_of_modes": [0, 2, 14, 7, 8, 8, 9, 8, 5, 0, 2, 5, 6, 1, 14, 13]}, "mean_frequency_cm-1": 343, "mean_frequency_by_element_cm-1": {"Dy": 112, "Co": 274, "B": 528}, "debye_temperature_of_the_mean_frequency_K": 659, "widest_gap_cm-1": 87, "branch_groups": [{"branches": 9, "range_cm-1": [0, 343], "kinetic_energy_percent": {"Co": 59, "Dy": 33}}, {"branches": 2, "range_cm-1": [430, 534], "kinetic_energy_percent": {"B": 78, "Co": 21}}, {"branches": 4, "range_cm-1": [568, 639], "kinetic_energy_percent": {"B": 94}}], "zero_point_energy_meV_per_atom": 63.9, "vibrational_free_energy_meV_per_atom": {"50 K": 64, "100 K": 62, "200 K": 52, "298 K": 35, "600 K": -54, "1000 K": -229}, "vibrational_entropy_J_per_K_mol_atoms": {"50 K": 1.3, "100 K": 5.2, "200 K": 13.4, "298 K": 20.4, "600 K": 35.5, "1000 K": 47.7}, "isochoric_heat_capacity_J_per_K_mol_atoms": {"50 K": 3.2, "100 K": 8.4, "200 K": 15.5, "298 K": 19.3, "600 K": 23.2, "1000 K": 24.3}, "isochoric_specific_heat_at_298_K_J_per_g_K": 0.32, "mean_on_site_force_constant_N_per_m": {"Dy": 128, "Co": 301, "B": 187}, "rms_displacement_along_one_axis_at_298_K_Å": {"Dy": 0.066, "Co": 0.055, "B": 0.072}, "rms_displacement_along_one_axis_at_0_K_Å": {"Dy": 0.031, "Co": 0.035, "B": 0.058}, "rms_displacement_by_axis_at_298_K_Å": {"Dy": {"c": 0.065, "perpendicular to c": 0.066}, "Co": {"c": 0.064, "perpendicular to c": 0.05}, "B": {"c": 0.085, "perpendicular to c": 0.065}}}, "structure": {"cell": {"a": 3.529, "c": 9.35}, "sites": [["Dy", "2a", 0, 0, 0], ["Co", "4d", 0, 0.5, 0.25], ["B", "4e", 0, 0, 0.3464]], "relaxed_in": "r²SCAN", "starting_structure": "a calculated one from the Materials Project"}, "ground_state": {"method": "r²SCAN", "program": "our DFT code", "energy_above_hull_meV_per_atom": 0, "magnetic_order_without_4f_moments": "none"}, "notes_on_the_results": {"notes": ["The zone's boundary is listed only where a wave doubles the cell. The softest mode there has 99% of its kinetic energy on Dy, and moves the atoms mostly perpendicular to c. Dy moves furthest.", "The remaining notes are on the crystal's structure and ground state.", "Learned potentials relaxed some other structures of this formula and put them higher, and DFT didn't calculate them, so one may still be lower."]}, "run_times": {"this_property": ["Our DFT code, r²SCAN single point (5 atoms, 2,048 k-points): 15 s on 4 vCPUs (Intel Xeon).", "Our DFT code, r²SCAN single point, 53 runs: from 20 s (5 atoms, 2,048 k-points) to 3.1 min (20 atoms, 512 k-points) on 16 vCPUs (Intel Xeon), summing to 74 min.", "phonopy, phonon spectrum and thermal properties from given force constants (5 atoms): 1 s on 4 vCPUs (AMD EPYC).", "phonopy, phonon density of states from given force constants (5 atoms): 1 s on 4 vCPUs (AMD EPYC).", "phonopy, phonon dispersion from given force constants (5 atoms): 1 s on 4 vCPUs (AMD EPYC).", "Together these used 20 vCPU-hours."]}}